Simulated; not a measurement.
{"formula": "Cd4ZnTe5", "space_group": "R3m", "property": "point defect", "of": {"defect": "Te vacancy", "site": ["Te", "3a", 0, 0, 0.1465]}, "method": {"name": "DD-RSH-CAM supercell at one k-point, with the atoms held where r²SCAN+rVV10 left them after a search in PBEsol, and corrected for its size", "program": "VASP 6.6.1, with our DFT code for the band gap and the permittivities, and pydefect 0.10.1 for the correction", "known_error": "Seven anion vacancies' levels were 0.2 eV from measured ones on average."}, "notes": ["VASP then ran DD-RSH-CAM on six of the defect's structures and on the perfect cell, with the atoms held. Those are the states that were stable in r²SCAN or might become so, and the hybrid hasn't tested any other charge. The valence-band top is the perfect cell's highest level, moved by r²SCAN's step from its k-point to the true top, and the gap of 2.0 eV is DD-RSH-CAM's by our DFT code. These values leave out spin–orbit coupling, which narrows the ground state's gap by 0.26 eV. DD-RSH-CAM's share of exact exchange falls from 100% at short range to 13% at long range, which is the inverse of the crystal's electronic permittivity, and is half way between at 0.4 Å.", "Only the nearest neighbours are listed, so longer bonds may be left out.", "The remaining notes are on the crystal's structure and ground state.", "Without spin–orbit coupling, a narrow gap in r²SCAN+rVV10 of a compound of Sb, Te, Hg or Tl can be too wide as well as too narrow.", "With spin–orbit coupling a gap in r²SCAN+rVV10 is usually too narrow, so it needn't be nearer the real one than the gap without."], "caution": "Some of these results are doubtful; see the notes after them.", "values": {"host_band_gap_eV": 1.98, "stable_charges": [2, 0], "further_charges_may_be_stable": true, "transition_levels": [{"charges": "+2/0", "above_valence_band_eV": 1.17, "below_conduction_band_eV": 0.81}]}, "structure": {"cell": {"a": 4.543, "c": 55.94}, "sites": [["Cd", "3a", 0, 0, 0], ["Cd", "3a", 0, 0, 0.1969], ["Cd", "3a", 0, 0, 0.4015], ["Cd", "3a", 0, 0, 0.5985], ["Zn", "3a", 0, 0, 0.7997], ["Te", "3a", 0, 0, 0.1465], ["Te", "3a", 0, 0, 0.3512], ["Te", "3a", 0, 0, 0.5482], ["Te", "3a", 0, 0, 0.7526], ["Te", "3a", 0, 0, 0.9497]], "relaxed_in": "r²SCAN+rVV10", "starting_structure": "a calculated one from the Alexandria database"}, "ground_state": {"method": "r²SCAN+rVV10", "program": "our DFT code", "energy_above_hull_meV_per_atom": 14, "magnetic_order": "none"}, "notes_on_the_results": {"notes": ["Charges from +2 to −2 were calculated, in a supercell of 70 atoms whose images lie 12.0 Å apart. There, at one mean-value k-point, away from Γ, VASP relaxed 17 defect structures with PBEsol, and then, with r²SCAN+rVV10, the best at each charge that the defect held. A relaxation stops, often at its first step in the second functional, once it is predicted to gain under 4 meV more in the first or 8 meV in the second, and that gain is counted. One that runs out of steps may have up to 50 meV left. The size correction (after Kumagai and Oba) uses a static permittivity of 10.5 to 10.7 by axis. Of three sites it is on the one that is lowest at a charge of +2, by 0.09 and 0.09 eV in PBEsol. Its other charges were started only there, and on another site its levels may differ. Of the five sites that Te has, only three were calculated.", "As the Fermi level rises through the gap, the defect's charge seems to go from +2 to 0. (+2/0) lies 1.17 eV above the valence-band top and 0.81 eV below the conduction-band bottom. It takes more than one electron at once (negative U), and there the charge +1 lies 0.61 eV higher. No negative state was found to be stable in the gap (though the crossing (0/−1) lies only 0.03 eV inside the conduction band).", "Counting from the valence-band top, the study from r²SCAN+rVV10's energies, in HSE06's gap of 1.6 eV, has (+2/0) at 0.82 eV; (0/−1) at 1.56 eV. That puts (+2/0) 0.75 eV and (0/−1) 0.02 eV below HSE06's conduction-band bottom.", "At a charge of +2, its 3 nearest Zn (at first 2.73 Å away) move about 0.8 Å outwards, and its nearest Cd (at first 2.82 Å away) moves about 0.75 Å outwards. At a charge of 0, one Cd atom nearby moves 1.4 Å towards the site, and then has 1 Zn at 2.61 Å and 2 Te at 3.00 Å.", "The study in r²SCAN has these doubts, which the hybrid hasn't tested. A separate search, for the crystal's doping limits, found this defect lower, with a formation energy at the valence-band top of 2.95 eV at a charge of −1 and 4.29 eV at −2, though perhaps on another site. So a stable charge or a level may be missing or wrong here."]}, "run_times": {"this_property": ["Our DFT code, r²SCAN DFPT permittivity and Born charges with their ground state (10 atoms, 100 k-points, 200-point k-mesh for the density and further k-points of its own for the field's response): 7.3 min on 4 vCPUs (Intel Xeon 6975P-C).", "Our DFT code, RPA@r²SCAN dielectric matrix at one q-point with its ground state (10 atoms, 4 k-points, 1,390 empty bands, 150 eV screening cutoff): 40 s on 16 vCPUs (AMD EPYC).", "Our DFT code, DD-RSH-CAM single point (10 atoms, 49 k-points): 84 s on 16 vCPUs (AMD EPYC).", "Our DFT code, r²SCAN single point, 2 runs (10 atoms): 5 s (25 k-points) and 25 s (128 k-points) on 4 vCPUs.", "Our DFT code, r²SCAN single point with band energies (10 atoms, 25 k-points, bands at 35 k-points): 5 s on 16 vCPUs (AMD EPYC).", "Our DFT code, r²SCAN single point with band energies, 2 runs (10 atoms): 9 s (64 k-points, bands at 4 k-points) and 12 s (25 k-points, bands at 7 k-points) on 4 vCPUs (Intel Xeon 6975P-C).", "Our DFT code, HSE06 single point with band energies (10 atoms, 49 k-points, bands at 1 k-point): 85 s on 16 vCPUs (AMD EPYC).", "Our DFT code, r²SCAN DFPT Γ-point phonons, permittivity and Born charges with their ground state (10 atoms, 100 k-points, 200-point k-mesh for the density and further k-points of its own for the field's response): 9 s on one H100 GPU.", "pydefect, finite-size charge corrections, 25 runs: 2 to 4 s each on 4 vCPUs (AMD EPYC), summing to 71 s.", "Its runs, timed or not, include those on the perfect crystal, and the semilocal search for the defect's structures."]}}